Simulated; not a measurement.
{"formula": "Ir3B2", "space_group": "Imma", "property": "relaxed structure and formation energy", "method": {"name": "r²SCAN", "program": "our DFT code", "known_error": "On alloys and other crystals with few anions or none in our tests, it missed measured formation enthalpies by 0.05 eV per atom and volumes by 1.5% on average. Its competing phases and elements may have used one too. Put on one zero, their energies agreed within 0.13 meV per atom in nine of ten, but about one magnetic run in fifty ended in another state."}, "notes": ["A learned potential took the relaxation's first steps, and DFT finished it. No distortion of lower symmetry was looked for, except any that an order of spins or orbitals brings, so the crystal may be unstable against one.", "The values with spin–orbit coupling rest on a further run, with no atom moved. All the others leave it out. In our tests on six compounds, our DFT code and VASP differed by 0.01 eV per atom on average in the coupling's effect on the formation energy.", "The hull is built from a list of measured and predicted phases of these elements, in the same method. Most of those were relaxed by a learned potential and then loosely by DFT, which in a few left the potential's cell as it was.", "In our tests the cohesive energies of 22 transition metals missed by 0.4 eV per atom on average, and a compound carries its elements' errors in proportion.", "The states at the Fermi level are averaged over about 0.1 eV.", "A label such as Ir1 counts that element's sites, in the structure's order.", "The formation energy is relative to fcc Ir and α-rhombohedral B."], "values": {"formation_energy_eV_per_atom": -0.241, "energy_above_hull_meV_per_atom": 2, "cohesive_energy_eV_per_atom": 6.99, "band_gap_eV": 0.0, "states_at_fermi_level_per_eV_per_atom": 0.3, "unenhanced_sommerfeld_coefficient_mJ_per_K2_per_mol_of_atoms": 0.71, "density_g_per_cm3": 16.97, "volume_Å3_per_atom": 11.71, "magnetic_order": "none", "formation_energy_with_spin_orbit_eV_per_atom": -0.216, "band_gap_with_spin_orbit_eV": 0.0, "states_at_fermi_level_with_spin_orbit_per_eV_per_atom": 0.31, "dimensions_of_bonding": 3, "is_polar": false, "nearest_neighbours_Å": {"Ir–B": 2.06}, "neighbours": {"Ir1": "6 B (4 at 2.24 and 2 at 2.32 Å) and 8 Ir (2 at 2.83 and 6 at 2.86 Å) [IrB₆ octahedron, angles 78 to 102°]", "Ir2": "3 B (1 at 2.06 and 2 at 2.12 Å) and 8 Ir at 2.68 to 2.89 Å", "B1": "6 Ir (2 at 2.06 and 4 at 2.24 Å)", "B2": "6 Ir (4 at 2.12 and 2 at 2.32 Å)"}, "lowest_mixture_of_other_formulas": [{"formula": "Ir4B3", "space_group": "Fmm2", "share_of_atoms": 0.7, "formation_energy_eV_per_atom": -0.26, "structure_is_from": "our own calculations"}, {"formula": "Ir2B", "space_group": "P2_1/m", "share_of_atoms": 0.3, "formation_energy_eV_per_atom": -0.202, "structure_is_from": "our own calculations"}], "energy_above_that_mixture_meV_per_atom": 2}, "structure": {"cell": {"a": 2.83, "b": 5.715, "c": 14.48}, "sites": [["Ir", "4a", 0, 0, 0], ["Ir", "8h", 0, 0.0026, 0.3287], ["B", "4e", 0, 0.25, 0.4322], ["B", "4e", 0, 0.25, 0.8739]], "relaxed_in": "r²SCAN", "before_relaxation": {"source": "a guess, made by putting other elements into another crystal's structure, and relaxing or resizing it with learned potentials", "space_group": "Imma", "cell": {"a": 2.848, "b": 5.684, "c": 14.541}, "sites": [["Ir", "4a", 0, 0, 0], ["Ir", "8h", 0, 0.0013, 0.328], ["B", "4e", 0, 0.25, 0.4329], ["B", "4e", 0, 0.25, 0.8757]]}}, "notes_on_the_results": {"notes": ["Another structure of this formula, one from Alexandria in space group Fdd2, lies 30 meV per atom above the crystal.", "The relaxed crystal is itself among the listed phases, one built by analogy with a form of RhIr₅B₄.", "No lower state came from starting with parallel spins."]}, "run_times": {"relaxation_and_ground_state": ["The learned potential PET-MAD, first guess at the structure, which DFT may not use (10 atoms): 13 s on 4 vCPUs (AMD EPYC).", "Our DFT code, r²SCAN single point, 5 runs (10 atoms): from 11 s (320 k-points, light settings) to 21 s (784 k-points) on 4 vCPUs (AMD EPYC), summing to 80 s.", "Our DFT code, r²SCAN relaxation, 2 runs (10 atoms): 9 s (320 k-points, 6 steps) and 14 s (784 k-points, 5 steps) on 16 vCPUs (AMD EPYC).", "Our DFT code, r²SCAN single point with band energies (10 atoms, 400 k-points, bands at 307 k-points): 11 s on 16 vCPUs (AMD EPYC).", "Our DFT code, r²SCAN single point with density of states (10 atoms, 225 k-points, 1,800-point k-mesh for the density of states): 22 s on 16 vCPUs (Intel Xeon).", "Our DFT code, r²SCAN+SOC single point with density of states (10 atoms, 225 k-points, 1,800-point k-mesh for the density of states): 26 s on 16 vCPUs (AMD EPYC).", "Together these used 28 vCPU-minutes."]}}